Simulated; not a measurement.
{"formula": "Cu2HgSnS4", "space_group": "I-42m", "property": "vacancy", "of": {"defect": "Cu vacancy", "charge": 0}, "method": {"name": "r²SCAN supercell, relaxed in a fixed cell", "program": "dft", "known_error": "In 25 pure metals the vacancy's energy was 0.3 eV from the measured one on average and up to 1.1 eV off; no alloy or metallic compound was checked, and of magnetic compounds only two oxides, whose O vacancies were 0.3 and 0.9 eV too high."}, "notes": ["It is in a supercell of 48 atoms that repeats every 10.4 Å.", "In the compound the chemical potential of Cu is at most its element's, and wherever it is lower, the vacancy costs less by as much.", "The values leave out spin–orbit coupling.", "The remaining notes are on the crystal's structure and ground state.", "r²SCAN puts Cu's and Ag's filled d levels too high, so such a compound's gap is typically 0.6 to 1.1 eV too narrow, and can close."], "caution": "Some of these results are doubtful; see the notes after them.", "values": {"formation_energy_with_its_atom_put_in_its_element_eV": 0.77, "the_same_with_no_atom_moved_eV": 0.91, "element_as": "fcc Cu (space group Fm-3m)", "change_of_net_moment_muB": 0.0}, "structure": {"cell": {"a": 5.587, "c": 10.934}, "sites": [["Cu", "4d", 0, 0.5, 0.25], ["Hg", "2a", 0, 0, 0], ["Sn", "2b", 0, 0, 0.5], ["S", "8i", 0.2399, 0.2399, 0.3588]], "relaxed_in": "r²SCAN", "starting_structure": "a calculated one from the Materials Project"}, "ground_state": {"method": "r²SCAN", "program": "dft", "energy_above_hull_meV_per_atom": 6, "magnetic_order": "none"}, "notes_on_the_results": {"notes": ["Relaxing moves the nearest atoms: 4 S by 0.01 Å inwards on average.", "The defect shifts the Fermi level of so small a cell, so the energy can lie 0.5 eV above a lone defect's.", "A learned potential (PET-OMat) gave DFT its first guess, and found no other low minimum by pushing the atoms around this vacancy."]}, "run_times": {"this_property": ["The learned potential PET-OMat, relaxations of a supercell with a vacancy (47 atoms, 1 defect position): 33 s on 16 vCPUs (AMD EPYC).", "r²SCAN relaxation in a fixed cell, 2 runs (3×3×3 k-mesh, 5 steps): 62 s (48 atoms) and 84 s (47 atoms) on 16 vCPUs (AMD EPYC).", "r²SCAN single point, 5 runs: from 28 s (8 atoms, 1,050 k-points) to 4.0 min (47 atoms, 175 k-points) on 16 vCPUs, summing to 8.8 min.", "r²SCAN single point (8 atoms, 162 k-points): 21 s on 4 vCPUs (AMD EPYC).", "Together these used 3.2 vCPU-hours.", "Its runs, timed or not, include those on the perfect crystal, but not any shared ones behind its element's energy."]}}